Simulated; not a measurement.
{"formula": "SrBiO2Br", "space_group": "Cmcm", "property": "point defect", "of": {"defect": "interstitial H"}, "method": {"name": "HSE06 supercell at one k-point, with the atoms held where r²SCAN left them after a search in PBEsol, and corrected for its size", "program": "VASP 6.6.1, with our DFT code for the band gap and the permittivities, and pydefect 0.10.1 for the correction", "known_error": "Hydrogen's levels were 0.09 eV from measured ones on average in eight semiconductors, though in wide gaps it came out deep where a shallow state is also seen."}, "notes": ["Charges from +1 to −1 were calculated, in a supercell of 60 atoms whose images lie 11.3 Å apart. There, at one mean-value k-point, away from Γ, VASP relaxed twelve defect structures with PBEsol, and then, with r²SCAN, the best at each charge that the defect held. A relaxation stops, often at its first step in the second functional, once it is predicted to gain under 4 meV more in the first or 8 meV in the second, and that gain is counted. One that runs out of steps may have up to 50 meV left. The size correction (after Kumagai and Oba) uses a static permittivity of 9.1 to 16.6 by axis.", "Only its likeliest places were calculated, so a lower one may have been missed. Only the nearest neighbours are listed, so longer bonds may be left out.", "In such a compound of Bi, HSE06's gap may be too wide as well as too narrow, and the levels' depths err with it.", "The remaining notes are on the crystal's structure and ground state.", "With spin–orbit coupling a gap in r²SCAN is usually too narrow, so it needn't be nearer the real one than the gap without."], "values": {"host_band_gap_eV": 4.25, "stable_charges": [1, -1], "further_charges_may_be_stable": true, "transition_levels": [{"charges": "+1/-1", "above_valence_band_eV": 3.19, "below_conduction_band_eV": 1.06}]}, "structure": {"cell": {"a": 5.8, "b": 12.925, "c": 5.674}, "sites": [["Sr", "4c", 0, 0.1029, 0.25], ["Bi", "4c", 0, 0.4217, 0.25], ["O", "8e", 0.268, 0, 0], ["Br", "4c", 0, 0.7555, 0.25]], "relaxed_in": "r²SCAN", "starting_structure": "a measured one from the Crystallography Open Database"}, "ground_state": {"method": "r²SCAN", "program": "our DFT code", "energy_above_hull_meV_per_atom": 0, "magnetic_order": "none"}, "notes_on_the_results": {"notes": ["VASP then ran HSE06 on three of the defect's structures and on the perfect cell, with the atoms held. Those are the states that were stable in r²SCAN or might become so, and the hybrid hasn't tested any other charge. The valence-band top is the perfect cell's highest level, moved by r²SCAN's step from its k-point to the true top, and the gap of 4.3 eV is HSE06's by our DFT code. These values leave out spin–orbit coupling, which narrows the ground state's gap by 0.23 eV.", "As the Fermi level rises through the gap, the defect's charge goes from +1 to −1. (+1/−1) lies 3.19 eV above the valence-band top and 1.06 eV below the conduction-band bottom. It takes more than one electron at once, but there the charge 0 lies 0.06 eV higher, so near that a negative U isn't shown.", "Counting from the valence-band top, the study from r²SCAN's energies, in the same gap, has (+1/−1) at 3.11 eV.", "At a charge of +1, it has 1 O at 0.98 Å. At a charge of −1, it has 1 Bi at 2.08 Å and 1 Sr at 2.32 Å.", "The remaining notes are on the crystal's structure and ground state.", "Without spin–orbit coupling, a wide gap in r²SCAN of an oxide of Bi is typically within about 10% of the measured edge of absorption."]}, "run_times": {"this_property": ["Our DFT code, r²SCAN single point (10 atoms, 48 k-points): 7 s on 4 vCPUs (AMD EPYC).", "Our DFT code, HSE06 single point with band energies (10 atoms, 36 k-points, bands at 2 k-points): 43 s on 16 vCPUs (Intel Xeon).", "Our DFT code, r²SCAN single point with band energies (10 atoms, 90 k-points, bands at 4 k-points): 9 s on 4 vCPUs (Intel Xeon).", "Our DFT code, r²SCAN DFPT Γ-point phonons, permittivity and Born charges with their ground state (10 atoms, 48 k-points, further k-points of its own for the field's response): 22 s on 16 vCPUs (AMD EPYC).", "pydefect, finite-size charge corrections, 14 runs: 1 to 3 s each on 4 vCPUs, summing to 31 s.", "Its runs, timed or not, include those on the perfect crystal, and the semilocal search for the defect's structures."]}}